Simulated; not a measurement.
{"formula": "RbLi3S2", "space_group": "C2/m", "property": "refractive index and optical absorption", "method": {"name": "r²SCAN by independent particles, moved to HSE06's gap, without excitons, local fields, phonons or spin–orbit coupling", "program": "dft", "known_error": "In our tests on 54 crystals with direct gaps over 1.2 eV, it missed the refractive index measured below the gap by 3% on average, while Abbe numbers were about a quarter too high, and absorption near the edge was often only half the measured."}, "notes": ["The remaining notes are on the crystal's structure and ground state.", "The gap in r²SCAN is typically 20 to 30% too narrow, by our tests."], "structure": {"cell": {"a": 15.947, "b": 4.149, "c": 8.259, "beta": 114.63}, "sites": [["Rb", "4i", 0.1307, 0, 0.0456], ["Li", "4i", 0.0602, 0, 0.3915], ["Li", "4i", 0.3122, 0, 0.5442], ["Li", "4i", 0.4, 0, 0.3586], ["S", "4i", 0.1956, 0, 0.657], ["S", "4i", 0.4774, 0, 0.7312]], "relaxed_in": "r²SCAN", "starting_structure": "a calculated one, made by putting other elements into a structure from the Materials Project or the Crystallography Open Database and relaxing it with the learned potential PET-OMat"}, "values": {"refractive_index_at_long_wavelengths": 1.89, "electronic_permittivity": 3.56, "refractive_index_at_589_nm": 1.95, "refractive_index_at_589_nm_by_polarisation": {"along b": 1.94, "nearly perpendicular to the bc plane": 1.94, "at 3° from c": 1.96}, "birefringence_at_long_wavelengths": 0.018, "birefringence_at_589_nm": 0.025, "abbe_number": 21, "onset_of_direct_absorption_at_1_per_μm_eV": 4.22, "onset_above_band_gap_eV": 0.08, "onset_of_direct_absorption_at_10_per_μm_eV": 4.98, "direct_absorption_at_589_nm_per_μm": 0, "efficiency_of_an_ideal_solar_cell_0.5_μm_thick_by_direct_absorption_percent": 0.0}, "ground_state": {"method": "r²SCAN", "program": "dft", "energy_above_hull_meV_per_atom": 41, "magnetic_order": "none"}, "notes_on_the_results": {"notes": ["Every transition is moved up by 0.41 eV, which makes the least direct gap 4.15 eV, as in HSE06. That is also its band gap, to within 0.02 eV.", "The transition across r²SCAN's least direct gap, at Γ, is allowed: its Kane energy 2|p|²/m is 2.11 eV, as a mean over polarisations.", "Some polarisation reaches 1 per μm at 4.16 eV, and at 4.58 eV all of them do, a spread of 0.41 eV. The first polarisation lies at 36° from c and the last at 6° from a, 85° apart.", "Up to 11 eV, the mean ε₂, smoothed by 0.1 eV, has peaks of 5.7 at 6.2 eV and 5.2 at 8.1 eV.", "The onsets share the error of HSE06's gap. In our tests on crystals other than halides to which it gave 4 to 6 eV, HSE06 missed 14 measured band gaps by 0.4 eV on average, nearly always too narrow, and 28 edges of absorption by as much, either way."]}, "run_times": {"this_property": ["HSE06 single point with band energies (12 atoms, 30 k-points, bands at 6 k-points): 8 s on 16 vCPUs (AMD EPYC).", "r²SCAN single point with independent-particle optics (12 atoms, 80 k-points, 78 bands, k·p interpolation between the k-points): 54 s on 4 vCPUs (Intel Xeon).", "r²SCAN single point with independent-particle optics (12 atoms, 80 k-points, 1 k-point for the optics, 26 empty bands): 20 s on 4 vCPUs (Intel Xeon).", "Together these used 7.1 vCPU-minutes."]}}